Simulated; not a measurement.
{"formula": "Sr2FeO3S", "space_group": "P4/nmm", "property": "optical response and colour of a metal", "method": {"name": "r²SCAN", "program": "dft", "known_error": "In our tests on 21 metals, its reflectance near 633 nm missed the measured one by 4 percentage points in the median, but by 19 to 28 in copper, TiN and AuAl₂, and in an earlier test by 38 in VN."}, "notes": ["The spectrum is that of independent particles, without local fields or spin–orbit coupling. The free electrons' damping isn't calculated, but taken as 0.1 eV. The transitions between bands are smeared by 0.1 eV, and their lifetimes, which would smooth peaks and dips, are left out.", "A reflectance is a flat surface's at normal incidence, and the colour is that of its mirror reflection in daylight. They and ε are means over polarisations. The film is free-standing and has that mean ε, and the sunlight is AM1.5G. The sphere is far smaller than the wavelength, and a value for a range is a mean over photon energy.", "These are the figures of the magnetic order that is given, and can change much with that order. The plasma energy and colour can be far off if the moments are false.", "The lowest plasmon is taken as the first energy at which ε₁ rises through zero with an ε₂ under 2, or under 5 if that zero is sharp. The strongest peak of energy loss can lie far higher. Over 8 eV ε₁ often grazes zero, so the plasmon can be many eV wide, and another zero could have counted. Its energy hasn't been tested against measurement.", "The remaining notes are on the crystal's structure and ground state.", "Without a U, r²SCAN can turn an insulating oxide or halide with moments into a metal.", "r²SCAN can give a metal moments that are too large, or that the real one lacks, and can choose the wrong order."], "caution": "The crystal's structure or ground state is in some doubt; see the notes after the results.", "structure": {"origin_choice": 2, "cell": {"a": 3.969, "c": 13.521}, "sites": [["Sr", "2c", 0.25, 0.25, 0.0998], ["Sr", "2c", 0.25, 0.25, 0.3601], ["Fe", "2c", 0.25, 0.25, 0.7776], ["O", "2c", 0.25, 0.25, 0.917], ["O", "4f", 0.75, 0.25, 0.2256], ["S", "2c", 0.25, 0.25, 0.5969]], "relaxed_in": "r²SCAN", "starting_structure": "a calculated one from the Alexandria database"}, "values": {"unscreened_plasma_energy_of_free_electrons_eV": 2.25, "least_unscreened_plasma_energy_over_polarisations_eV": 0.47, "polarisation_of_plasmon_and_onset": "across c", "lowest_plasmon_eV": 11.88, "interband_onset_eV": null, "reflectance_percent": {"450 nm": 25, "550 nm": 23, "633 nm": 30, "650 nm": 29}, "permittivity_at_633_nm": {"ε1": 3.8, "ε2": 7.5}, "interband_ε2": {"0.5 eV": 7.1, "0.75 eV": 3.6, "1 eV": 3.4, "1.25 eV": 3.6, "1.5 eV": 4.6, "2 eV": 7.2, "3 eV": 3.7, "5 eV": 1.5}, "colour_CIELAB": {"L*": 57, "a*": 7, "b*": 0, "C*": 7}, "sunlight_absorbed_by_an_opaque_piece_percent": 72, "daylight_through_a_10_nm_film_percent": 59, "width_of_hyperbolic_range_eV": 0.14, "absorption_of_a_small_sphere_in_water_um2_per_um3": {"400 to 700 nm": 22, "700 to 1350 nm": 9.2}, "mean_interband_ε2_from_800_to_2500_nm": 4.1}, "ground_state": {"method": "r²SCAN", "program": "dft", "energy_above_hull_meV_per_atom": 155, "magnetic_order": "ferromagnetic", "kind_of_order_is_decided_in_this_method": false}, "notes_on_the_results": {"notes": ["The free electrons' plasma energy is 2.25 eV (2.7 across c and 0.5 along c). The plasmon is given for light polarised across c, where the crystal conducts best. That polarisation's ε₁ first rises through zero at 0.99 eV, but with an ε₂ of 4.7 that is too damped to count as a plasmon. With such a loss a zero counts only if its width is under a fifth of its energy, and this one's width is more than that energy. The lowest zero that is sharp, or has little loss, is the plasmon at 11.88 eV.", "Up to 8 eV, the mean ε₂ of the transitions between bands has local peaks of 7.0 at 0.5 eV, 7.3 at 1.9 eV, 2.8 at 5.6 eV and 5.2 at 7.5 eV. For light polarised across c, the ε₂ of the transitions between bands is already over 1 at 0.3 eV, the lowest energy that is looked at, so no onset is given. But it falls under 1 higher up. Counting only energies below 5 eV, it stays there longest from 3.94 eV, and that stretch ends at 5.18 eV. A clear window, in which it stays under 1 just above the plasmon, is looked for only where the plasmon lies under 5 eV.", "At 633 nm, by axis, ε is 2.4 + 5.2i across c and 6.5 + 12i along c. Depending on the polarisation, it reflects 25% across c and 40% along c, a contrast of 14 points by the unrounded values.", "Between 0.5 and 5 eV, a small sphere of it in water absorbs with its most prominent peak at 2.96 eV, where its cross-section for each volume is 34 μm² per μm³ and ε is 0.55 + 3.4i for the polarisation that absorbs most. The sphere's plasmon needs ε₁ near −3.5 and a small ε₂.", "From 0.3 eV, the lowest energy that is looked at, to 0.44 eV the crystal is hyperbolic: ε₁ is negative for one polarisation and positive for another, and in both larger in size than ε₂. The loss matters least at 0.34 eV, where ε is −52 + 19i across c and 22 + 7.6i along c. Its upper end is set by the positive ε₁, and just beyond it ε is 16 + 17i along c.", "The remaining notes are on the crystal's structure and ground state.", "The magnetic order is undecided, since the lowest states are too close to rank with confidence."]}, "run_times": {"this_property": ["r²SCAN single point with independent-particle optics (14 atoms, 400 k-points, 161 bands, k·p interpolation between the k-points, spin-polarised): 61 s on 16 vCPUs (AMD EPYC)."]}}